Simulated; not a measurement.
{"material": "Hf0.75Zr0.25O2 with Mg on 3.12% of the cation sites and compensating vacancies on 1.56% of the O sites, stress-free", "wanted": "its permittivity, stiffness and piezoelectric constants", "series": ["Fluorite oxides with 1 Mg on cation sites and 1 anion vacancy, in a cell of 32 formula units, stress-free: the host changes", "Hf0.75Zr0.25O2 with 1 X on cation sites and 1 anion vacancy, in a cell of 32 formula units, stress-free: the element X changes", "Hf0.75Zr0.25O2 with n Mg on cation sites and n anion vacancies, in a cell of 32 formula units, stress-free: the number n changes"], "method": "Plane-wave PAW DFT in our DFT code, at 0 K, in a neutral periodic cell of 32 formula units, Hf23Zr8MgO63, with a smooth cutoff centred at 570 eV (510 in HSE06). Structures were searched with the learned potential PET-MAD, and relaxed on the forces of r²SCAN+rVV10. The cations are in one fixed quasi-random arrangement. Vacancies and guest anions are on the lowest sites that a search of each stress-free phase found. The search for the tetragonal phase leans against forms in which Hf and Zr lose their eighth bond, so such a form can lie lower. The cell's edges are relaxed and its angles held, but for the monoclinic one. Values in r²SCAN, PBEsol, LDA and HSE06 are each relaxed again in that functional, on its own lattice. Gaps are between the last filled and the first empty level on four k-points that include Γ, after a search for lower electronic states. Optical permittivities and Born charges are by perturbation theory, on k-points that our DFT code refines. The ions' harmonic response, the stiffness and the Berry phases are by finite differences on the k-point (¼, ¼, ¼), and in HSE06 on those four points.", "definitions": "Permittivities are relative and at fixed strain, stiffnesses are at fixed field, and piezoelectric constants are the proper ones. All are those of one domain, with no part from moving walls, hopping defects or a change of phase. Axes 1, 2 and 3 are x, y and z, which lie along or near each cell's a, b and c. In the polar phase a is the long axis, and c points along the polarisation as counted from the fluorite structure. The tetragonal phase has a cell like the fluorite's, and its fourfold axis is that of its largest shift, which is usually a. d33f is along c, with the plane across it clamped. A mean is a third of the trace. The effective polar frequency is that at which one vibration with all the Born charges' strength would give the ions' part of the permittivity. The shifts are means along axis 3, for a field or a strain along it, and linearity is tested only there. Coordinations are Hoppe's effective ones.", "known_errors": ["Mean errors of r²SCAN+rVV10 against measurements at room temperature, with marks that were set beforehand: monoclinic and polar fluorites' static permittivity, 17% on 4 values (mark 25%); bulk yttria-stabilised zirconia's static permittivity, 21% on 4 values (mark 20%) and 44% on 1 change with doping, which misses; doped tetragonal and cubic films' static permittivity, 41% on 6 values (mark 25%), which misses; yttria-stabilised zirconia's optical permittivity, 9% on 1 value (mark 10%).", "For HfO2 and its alloys alone, the sizes were off by these amounts: static permittivity −31 to +145% (8 values).", "For ZrO2 and its alloys alone, the sizes were off by these amounts: static permittivity −11 to +27% (6 values); optical permittivity +9% (1 value).", "Laboratories differ by up to about half on these permittivities. Stiffnesses, piezoelectric constants, strained films and uncompensated vacancies weren't checked against measurements.", "Against denser k-meshes, in one or two doped cells, the semilocal permittivities, stiffnesses and e33 moved by 0.2% at most, and the shears' e by under 2%, but the one k-point splits tetragonal HfO2's two equal principal values by up to 6%.", "In 16 polar cells VASP, along our DFT code's patterns of shifts, differed on average by 2.9% in the ions' part of ε33, 3.7% in e33 and 0.6% in C33.", "In 3 doped hafnias, the standard deviation between two or three quasi-random arrangements was 0 to 2% in the monoclinic phase's mean static permittivity, 1 to 5% in the polar one's, 18 to 39% in the tetragonal one's and 7 to 43% in e33.", "In 5 doped zirconias, the standard deviation between two or three quasi-random arrangements was 0 to 1% in the monoclinic phase's mean static permittivity, 1 to 10% in the polar one's, 2 to 7% in the tetragonal one's and 3 to 32% in e33."], "doubts": ["Some of these results are doubtful; see the notes after them."], "phases": {"polar orthorhombic (Pca2₁)": {"mean_static_permittivity": {"r²SCAN+rVV10": 21.7, "r²SCAN": 22.4, "PBEsol": 23.0, "LDA": 21.8, "HSE06": 21.6}, "static_permittivity_11_22_33": {"r²SCAN+rVV10": [19.1, 23.1, 23.0], "r²SCAN": [19.6, 23.9, 23.7], "PBEsol": [20.4, 24.9, 23.9], "LDA": [19.3, 23.5, 22.6], "HSE06": [18.8, 22.9, 23.0]}, "mean_optical_permittivity": {"r²SCAN+rVV10": 4.74, "r²SCAN": 4.72, "PBEsol": 5.15, "LDA": 5.17, "HSE06": 4.42}, "e33_C_per_m2": {"r²SCAN+rVV10": -1.29, "r²SCAN": -1.18, "PBEsol": -1.23, "LDA": -1.39, "HSE06": -1.19}, "e31_C_per_m2": {"r²SCAN+rVV10": -1.4, "r²SCAN": -1.69, "PBEsol": -1.37, "LDA": -1.05, "HSE06": -1.75}, "e32_C_per_m2": {"r²SCAN+rVV10": -1.49, "r²SCAN": -1.5, "PBEsol": -1.44, "LDA": -1.39, "HSE06": -1.46}, "e15_C_per_m2": {"r²SCAN+rVV10": -0.22, "r²SCAN": -0.28, "PBEsol": -0.22, "LDA": -0.15, "HSE06": -0.3}, "e24_C_per_m2": {"r²SCAN+rVV10": 0.64, "r²SCAN": 0.63, "PBEsol": 0.68, "LDA": 0.71, "HSE06": 0.54}, "d33_pm_per_V": {"r²SCAN+rVV10": -1.9, "r²SCAN": -1.3, "PBEsol": -1.8, "LDA": -2.4, "HSE06": -1.4}, "d31_pm_per_V": {"r²SCAN+rVV10": -2.2, "r²SCAN": -3.5, "PBEsol": -2.3, "LDA": -0.9, "HSE06": -3.9}, "d32_pm_per_V": {"r²SCAN+rVV10": -2.3, "r²SCAN": -2.2, "PBEsol": -2.3, "LDA": -2.3, "HSE06": -1.9}, "d15_pm_per_V": {"r²SCAN+rVV10": -2.5, "r²SCAN": -3.5, "PBEsol": -2.7, "LDA": -1.6, "HSE06": -3.8}, "d24_pm_per_V": {"r²SCAN+rVV10": 7.2, "r²SCAN": 7.1, "PBEsol": 8.2, "LDA": 8.2, "HSE06": 5.9}, "d33f_pm_per_V": {"r²SCAN+rVV10": -3.27, "r²SCAN": -2.98, "PBEsol": -3.26, "LDA": -3.53, "HSE06": -2.95}, "C11_C22_C33_GPa": {"r²SCAN+rVV10": [384, 397, 396], "r²SCAN": [361, 395, 397], "PBEsol": [367, 380, 379], "LDA": [403, 399, 393], "HSE06": [355, 403, 404]}, "C23_C13_C12_GPa": {"r²SCAN+rVV10": [130, 115, 149], "r²SCAN": [128, 106, 137], "PBEsol": [127, 114, 144], "LDA": [136, 131, 163], "HSE06": [129, 101, 134]}, "C44_C55_C66_GPa": {"r²SCAN+rVV10": [89, 88, 126], "r²SCAN": [88, 82, 122], "PBEsol": [83, 82, 119], "LDA": [87, 91, 128], "HSE06": [90, 80, 121]}, "Hill_bulk_and_shear_moduli_GPa": {"r²SCAN+rVV10": [218, 111], "r²SCAN": [210, 108], "PBEsol": [211, 104], "LDA": [228, 110], "HSE06": [209, 109]}, "gap_eV": {"r²SCAN+rVV10": 4.06, "r²SCAN": 4.13, "PBEsol": 3.65, "LDA": 3.62, "HSE06": 5.3}, "lattice_constants_A": {"r²SCAN+rVV10": [5.232, 5.026, 5.064], "r²SCAN": [5.248, 5.038, 5.079], "PBEsol": [5.227, 5.024, 5.06], "LDA": [5.181, 4.985, 5.017], "HSE06": [5.243, 5.038, 5.077]}, "what_explains_them_in_r²SCAN+rVV10": {"volume_per_cation_site_A3": 33.29, "density_g_per_cm3": 9.146, "by_element": {"Mg": {"coordination": 5.6, "bond_A": 2.109, "bader_charge_e": 1.77, "mean_born_charge_e": 2.26, "shift_against_O_pm_per_MV_per_cm": 1.07, "shift_against_O_pm_per_percent_of_strain": -1.78}, "Hf": {"coordination": 6.7, "bond_A": 2.13, "bader_charge_e": 2.73, "mean_born_charge_e": 5.19, "shift_against_O_pm_per_MV_per_cm": 0.73, "shift_against_O_pm_per_percent_of_strain": -0.93}, "Zr": {"coordination": 6.6, "bond_A": 2.136, "bader_charge_e": 2.68, "mean_born_charge_e": 5.26, "shift_against_O_pm_per_MV_per_cm": 0.8, "shift_against_O_pm_per_percent_of_strain": -1.07}, "O": {"coordination": 3.4, "bond_A": 2.13, "bader_charge_e": -1.37, "mean_born_charge_e": -2.6}}, "largest_shear_stress_that_the_held_shape_leaves_GPa": 0.6, "anions'_mean_polar_shift_A": 0.275, "vacancies'_and_guest_anions'_sites": [{"what": "anion vacancy", "bonded_sites": ["Hf", "Mg", "Zr"], "nearest_dopant_A": 2.0}], "effective_polar_frequency_per_cm": 308, "ions'_part_of_the_permittivity_33": {"linear": 18.3, "between fields of ±1 MV/cm": 18.3}, "with_the_ions_clamped": {"e33_C_per_m2": 0.59, "C33_GPa": 440}, "ions'_part_of_e33_C_per_m2": {"linear": -1.89, "between strains of ±0.5%": -1.89}}}, "tetragonal (P4₂/nmc)": {"mean_static_permittivity": {"r²SCAN+rVV10": 64.9, "r²SCAN": 94.1, "PBEsol": 73.5, "LDA": 48.3, "HSE06": 78.9}, "static_permittivity's_principal_values": {"r²SCAN+rVV10": [18.5, 83.7, 92.6], "r²SCAN": [18.8, 112.5, 151.1], "PBEsol": [19.8, 93.8, 107.0], "LDA": [19.7, 62.1, 63.3], "HSE06": [19.1, 94.1, 123.7]}, "mean_optical_permittivity": {"r²SCAN+rVV10": 4.79, "r²SCAN": 4.75, "PBEsol": 5.21, "LDA": 5.24, "HSE06": 4.46}, "Hill_bulk_and_shear_moduli_GPa": {"r²SCAN+rVV10": [134, 44]}, "gap_eV": {"r²SCAN+rVV10": 4.74, "r²SCAN": 4.79, "PBEsol": 4.22, "LDA": 4.17, "HSE06": 5.93}, "lattice_constants_A": {"r²SCAN+rVV10": [5.165, 5.056, 5.056], "r²SCAN": [5.191, 5.07, 5.07], "PBEsol": [5.156, 5.052, 5.053], "LDA": [5.09, 5.01, 5.01], "HSE06": [5.178, 5.066, 5.066]}, "share_of_Hf_and_Zr_with_eight_bonds_of_those_that_vacancies_allow": {"r²SCAN+rVV10": 1.0, "r²SCAN": 0.92, "PBEsol": 1.0, "LDA": 1.0, "HSE06": 0.92}, "what_explains_them_in_r²SCAN+rVV10": {"volume_per_cation_site_A3": 33.01, "density_g_per_cm3": 9.222, "by_element": {"Mg": {"coordination": 4.9, "bond_A": 2.088, "bader_charge_e": 1.77, "mean_born_charge_e": 2.29, "shift_against_O_pm_per_MV_per_cm": 5.15}, "Hf": {"coordination": 6.6, "bond_A": 2.135, "bader_charge_e": 2.74, "mean_born_charge_e": 5.26, "shift_against_O_pm_per_MV_per_cm": 3.38}, "Zr": {"coordination": 6.7, "bond_A": 2.158, "bader_charge_e": 2.7, "mean_born_charge_e": 5.34, "shift_against_O_pm_per_MV_per_cm": 3.24}, "O": {"coordination": 3.3, "bond_A": 2.14, "bader_charge_e": -1.37, "mean_born_charge_e": -2.63}}, "largest_shear_stress_that_the_held_shape_leaves_GPa": 0.2, "anions'_mean_tetragonal_shift_along_a_b_c_A": [0.25, 0.01, 0.0], "vacancies'_and_guest_anions'_sites": [{"what": "anion vacancy", "bonded_sites": ["Hf", "Hf", "Hf", "Mg"], "nearest_dopant_A": 2.1}], "effective_polar_frequency_per_cm": 165, "ions'_part_of_the_permittivity_33": {"linear": 79.1, "between fields of ±1 MV/cm": 81.6}}}, "monoclinic (P2₁/c)": {"mean_static_permittivity": {"r²SCAN+rVV10": 17.5, "r²SCAN": 17.8, "PBEsol": 18.4, "LDA": 17.5, "HSE06": 17.2}, "static_permittivity's_principal_values": {"r²SCAN+rVV10": [14.7, 18.2, 19.5], "r²SCAN": [15.1, 18.6, 19.9], "PBEsol": [15.4, 19.1, 20.6], "LDA": [14.7, 18.2, 19.7], "HSE06": [14.8, 17.8, 19.1]}, "mean_optical_permittivity": {"r²SCAN+rVV10": 4.59, "r²SCAN": 4.55, "PBEsol": 4.96, "LDA": 4.98, "HSE06": 4.27}, "Hill_bulk_and_shear_moduli_GPa": {"r²SCAN+rVV10": [196, 98]}, "gap_eV": {"r²SCAN+rVV10": 4.06, "r²SCAN": 4.11, "PBEsol": 3.63, "LDA": 3.58, "HSE06": 5.25}, "lattice_constants_A": {"r²SCAN+rVV10": [5.277, 5.109, 5.179], "r²SCAN": [5.304, 5.129, 5.179], "PBEsol": [5.28, 5.111, 5.172], "LDA": [5.228, 5.065, 5.137], "HSE06": [5.305, 5.136, 5.17]}, "what_explains_them_in_r²SCAN+rVV10": {"angles_deg": [90.0, 90.0, 99.3], "volume_per_cation_site_A3": 34.44, "density_g_per_cm3": 8.839, "by_element": {"Mg": {"coordination": 5.7, "bond_A": 2.109, "bader_charge_e": 1.77, "mean_born_charge_e": 2.27, "shift_against_O_pm_per_MV_per_cm": 0.58}, "Hf": {"coordination": 6.7, "bond_A": 2.125, "bader_charge_e": 2.72, "mean_born_charge_e": 5.13, "shift_against_O_pm_per_MV_per_cm": 0.5}, "Zr": {"coordination": 6.6, "bond_A": 2.131, "bader_charge_e": 2.68, "mean_born_charge_e": 5.16, "shift_against_O_pm_per_MV_per_cm": 0.52}, "O": {"coordination": 3.4, "bond_A": 2.127, "bader_charge_e": -1.36, "mean_born_charge_e": -2.56}}, "largest_shear_stress_that_the_held_shape_leaves_GPa": 0.5, "vacancies'_and_guest_anions'_sites": [{"what": "anion vacancy", "bonded_sites": ["Hf", "Mg", "Zr"], "nearest_dopant_A": 2.0}], "effective_polar_frequency_per_cm": 348, "ions'_part_of_the_permittivity_33": {"linear": 13.5, "between fields of ±1 MV/cm": 13.5}}}}, "changes": {"from": "Hf0.75Zr0.25O2, stress-free", "the polar phase's mean static permittivity": {"r²SCAN+rVV10": -0.2, "r²SCAN": -0.2, "PBEsol": -0.2, "LDA": -0.1, "HSE06": -0.1, "methods_agree_on_the_sign": "too close to tell"}, "the polar phase's e33, in C/m²": {"r²SCAN+rVV10": 0.17, "r²SCAN": 0.14, "PBEsol": 0.16, "LDA": 0.15, "HSE06": 0.13, "methods_agree_on_the_sign": "yes"}, "the polar phase's d33 with its plane clamped, in pm/V": {"r²SCAN+rVV10": 0.37, "r²SCAN": 0.3, "PBEsol": 0.35, "LDA": 0.36, "HSE06": 0.26, "methods_agree_on_the_sign": "yes"}, "the tetragonal phase's mean static permittivity": {"r²SCAN+rVV10": -4.0, "r²SCAN": -2.2, "PBEsol": 0.6, "LDA": -2.3, "HSE06": 7.8, "methods_agree_on_the_sign": "no"}, "the monoclinic phase's mean static permittivity": {"r²SCAN+rVV10": -0.4, "r²SCAN": -0.4, "PBEsol": -0.4, "LDA": -0.5, "HSE06": -0.3, "methods_agree_on_the_sign": "yes"}}, "r²SCAN+rVV10_structure_of_the_polar_phase": {"cell_A": [[10.464, 0.0, 0.0], [0.0, 10.052, 0.0], [0.0, 0.0, 10.128]], "fractional_positions": {"Mg": "0.9712 0.9703 0.9869", "Hf": "0.9833 0.9910 0.5028; 0.0148 0.7615 0.2495; 0.9826 0.4953 0.5032; 0.0150 0.2562 0.7487; 0.7717 0.9902 0.2461; 0.7340 0.7596 0.0022; 0.7333 0.7602 0.4998; 0.7659 0.4940 0.2487; 0.7325 0.2576 0.5001; 0.4820 0.9898 0.0011; 0.5166 0.7596 0.7499; 0.5161 0.7607 0.2515; 0.4889 0.4951 0.9987; 0.4838 0.4915 0.4978; 0.5180 0.2590 0.7489; 0.5178 0.2577 0.2497; 0.2624 0.9884 0.7545; 0.2627 0.9896 0.2518; 0.2307 0.7624 0.0024; 0.2326 0.7593 0.4998; 0.2667 0.4921 0.2457; 0.2518 0.2634 0.9882; 0.2356 0.2586 0.4995", "Zr": "0.0146 0.7611 0.7534; 0.9855 0.4889 0.9989; 0.0101 0.2648 0.2666; 0.7681 0.9913 0.7515; 0.7653 0.4909 0.7520; 0.7381 0.2526 0.0026; 0.4830 0.9909 0.5008; 0.2652 0.4964 0.7467", "O": "0.8626 0.8488 0.8723; 0.8825 0.8541 0.6230; 0.8675 0.8569 0.3758; 0.8759 0.8443 0.1272; 0.9359 0.5857 0.8189; 0.8163 0.5911 0.5695; 0.9331 0.5902 0.3202; 0.8139 0.5849 0.0656; 0.8690 0.3508 0.8759; 0.8827 0.3549 0.6249; 0.8651 0.3581 0.3783; 0.8885 0.3549 0.1285; 0.9334 0.0885 0.8109; 0.8149 0.0890 0.5660; 0.9356 0.0898 0.3227; 0.8355 0.0942 0.0749; 0.6137 0.8948 0.8772; 0.6323 0.8933 0.6254; 0.6174 0.8946 0.3749; 0.6314 0.8980 0.1253; 0.6823 0.6599 0.8201; 0.5657 0.6602 0.5681; 0.6826 0.6604 0.3192; 0.5656 0.6621 0.0721; 0.6174 0.3941 0.8748; 0.6327 0.3943 0.6238; 0.6164 0.3945 0.3742; 0.6367 0.3930 0.1248; 0.6815 0.1593 0.8209; 0.5662 0.1600 0.5704; 0.6851 0.1602 0.3178; 0.5666 0.1573 0.0706; 0.3663 0.8553 0.8766; 0.3806 0.8549 0.6270; 0.3665 0.8540 0.3755; 0.3818 0.8559 0.1259; 0.4352 0.5915 0.8189; 0.3173 0.5904 0.5664; 0.4324 0.5884 0.3158; 0.3138 0.5857 0.0658; 0.3726 0.3594 0.8696; 0.3845 0.3546 0.6214; 0.3652 0.3552 0.3707; 0.3902 0.3568 0.1205; 0.4283 0.0948 0.8256; 0.3145 0.0909 0.5734; 0.4316 0.0903 0.3193; 0.3052 0.0908 0.0710; 0.1175 0.8922 0.8774; 0.1321 0.8964 0.6261; 0.1164 0.8944 0.3778; 0.1317 0.8939 0.1289; 0.1836 0.6604 0.8223; 0.0685 0.6603 0.5711; 0.1845 0.6596 0.3192; 0.0692 0.6527 0.0755; 0.1210 0.3928 0.8750; 0.1338 0.3938 0.6236; 0.1167 0.3999 0.3756; 0.1348 0.3602 0.1224; 0.1790 0.1574 0.8281; 0.0660 0.1627 0.5664; 0.1798 0.1594 0.3184"}}, "notes_on_the_results": {"doubts": ["The methods disagree widely on the tetragonal phase's mean static permittivity: from 48.3 to 94.1."]}, "run_times": ["one phase's search with PET-MAD, and its r²SCAN+rVV10 relaxations in our DFT code, 6 runs (95 atoms): 691 to 1,418 s each on 8 vCPUs (Intel Xeon).", "r²SCAN+rVV10 relaxations and responses to fields and strains, for 3 phases, in our DFT code (95 atoms): 9,905 s on 16 vCPUs (Intel Xeon).", "the phases relaxed again in r²SCAN, in our DFT code, with steps from PET-MAD (95 atoms): 291 s on 8 vCPUs (Intel Xeon).", "r²SCAN relaxations and responses to fields and strains, for 3 phases, in our DFT code (95 atoms): 2,490 s on 16 vCPUs (Intel Xeon).", "the phases relaxed again in PBEsol, in our DFT code, with steps from PET-MAD (95 atoms): 927 s on 8 vCPUs (Intel Xeon).", "PBEsol relaxations and responses to fields and strains, for 3 phases, in our DFT code (95 atoms): 1,445 s on 16 vCPUs (AMD EPYC).", "the phases relaxed again in LDA, in our DFT code, with steps from PET-MAD (95 atoms): 148 s on 8 vCPUs (AMD EPYC).", "LDA relaxations and responses to fields and strains, for 3 phases, in our DFT code (95 atoms): 1,625 s on 16 vCPUs (AMD EPYC).", "HSE06 relaxations and responses to fields and strains, for 3 phases, in our DFT code (95 atoms): 501 s on one H100."]}